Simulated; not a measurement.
{"formula": "Th2ScB6C3", "space_group": "P6/mmm", "property": "optical response and colour of a metal", "method": {"name": "r²SCAN", "program": "dft", "known_error": "In our tests on 21 metals, its reflectance near 633 nm missed the measured one by 4 percentage points in the median, but by 19 to 28 in copper, TiN and AuAl₂, and in an earlier test by 38 in VN."}, "notes": ["The spectrum is that of independent particles, without local fields or spin–orbit coupling. The free electrons' damping isn't calculated, but taken as 0.1 eV. The transitions between bands are smeared by 0.1 eV, and their lifetimes, which would smooth peaks and dips, are left out.", "A reflectance is a flat surface's at normal incidence, and the colour is that of its mirror reflection in daylight. They and ε are means over polarisations. The film is free-standing and has that mean ε, and the sunlight is AM1.5G. The sphere is far smaller than the wavelength, and a value for a range is a mean over photon energy. The dip is the lowest clear local minimum from 390 to 750 nm, and its place is only rough.", "The lowest plasmon is taken as the first energy at which ε₁ rises through zero with an ε₂ under 2, or under 5 if that zero is sharp. The strongest peak of energy loss can lie far higher. Over 8 eV ε₁ often grazes zero, so the plasmon can be many eV wide, and another zero could have counted. Its energy hasn't been tested against measurement."], "structure": {"cell": {"a": 6.61, "c": 3.603}, "sites": [["Th", "2c", "1/3", "2/3", 0], ["Sc", "1a", 0, 0, 0], ["B", "6k", 0.2717, 0, 0.5], ["C", "3g", 0.5, 0, 0.5]], "relaxed_in": "r²SCAN", "starting_structure": "a calculated one from the Materials Project"}, "values": {"unscreened_plasma_energy_of_free_electrons_eV": 4.34, "least_unscreened_plasma_energy_over_polarisations_eV": 4.29, "polarisation_of_plasmon_and_onset": "none, as they are those of the mean ε", "lowest_plasmon_eV": 17.41, "interband_onset_eV": null, "reflectance_percent": {"450 nm": 34, "550 nm": 40, "633 nm": 41, "650 nm": 42}, "permittivity_at_633_nm": {"ε1": 1.2, "ε2": 11}, "dip_in_reflectance": {"wavelength_nm": 440, "reflectance_percent": 33}, "interband_ε2": {"0.5 eV": 30, "0.75 eV": 28, "1 eV": 25, "1.25 eV": 19, "1.5 eV": 14, "2 eV": 11, "3 eV": 10, "5 eV": 8.3}, "colour_CIELAB": {"L*": 70, "a*": -2, "b*": 6, "C*": 6}, "sunlight_absorbed_by_an_opaque_piece_percent": 49, "daylight_through_a_10_nm_film_percent": 38, "width_of_hyperbolic_range_eV": 0.0, "absorption_of_a_small_sphere_in_water_um2_per_um3": {"400 to 700 nm": 19, "700 to 1350 nm": 8.9}, "mean_interband_ε2_from_800_to_2500_nm": 23}, "ground_state": {"method": "r²SCAN", "program": "dft", "energy_above_hull_meV_per_atom": 0, "magnetic_order": "none"}, "notes_on_the_results": {"notes": ["The free electrons' plasma energy is 4.34 eV (4.3 across c and 4.5 along c). The mean ε₁ first rises through zero at 1.82 eV, but with an ε₂ of 11 that is too damped to count as a plasmon. The lowest zero that is sharp, or has little loss, is the plasmon at 17.41 eV.", "The mean ε₂ of the transitions between bands is already over 1 at 0.3 eV, the lowest energy that is looked at, so no onset is given. A clear window, in which it stays under 1 just above the plasmon, is looked for only where the plasmon lies under 5 eV.", "At 633 nm, by axis, ε is 1.3 + 14i across c and 1.1 + 6.5i along c. Depending on the polarisation, it reflects 46% across c and 32% along c, a contrast of 14 points.", "Between 0.5 and 5 eV, a small sphere of it in water absorbs with its most prominent peak at 2.68 eV, where its cross-section for each volume is 24 μm² per μm³ and ε is 0.70 + 9.0i for the polarisation that absorbs most. By 5 eV that cross-section has risen further, to 45. The sphere's plasmon needs ε₁ near −3.5 and a small ε₂.", "From 7.07 eV to 8 eV, the highest that is looked at, ε₁ is negative for one polarisation and positive for another, and that is the widest of several such stretches. But to count as hyperbolic it has to be larger in size than ε₂ in both, and no such range is 0.05 eV wide. Within that stretch it comes nearest at 7.48 eV, where ε is 1.3 + 6.3i across c and −1.3 + 6.8i along c."]}, "run_times": {"this_property": ["r²SCAN single point with independent-particle optics (12 atoms, 588 k-points, 107 bands, k·p interpolation between the k-points): 55 s on 4 vCPUs (Intel Xeon)."]}}